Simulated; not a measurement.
{"what": "The passage of one W atom through monolayer 1T-HfS₂ with two S vacancies, one in each face and as close as they can be.", "series": ["Metals through monolayer 1T-HfS₂ with two S vacancies, one in each face and as close as they can be (the metal changes)", "W through openings in monolayer 1T-HfS₂ (the opening changes)", "W through sheets with two chalcogen vacancies, one in each face and as close as they can be (the sheet changes)"], "method": "Plane-wave PAW DFT in our DFT code, with a smooth cutoff about 330 eV, Gaussian smearing of 0.01 eV, a dipole correction and a search for lower electronic states at each minimum and top. Structures, and every value that names no other method, are from r²SCAN+rVV10 on Γ alone, at its own lattice constant. The values of HSE06+rVV10, rev-vdW-DF2, RPBE are single points at those structures, and not their own minima or saddles. HSE06's rVV10 has our DFT code's own fitted damping. RPBE has no dispersion. VASP 6.6.1 repeated r²SCAN+rVV10's single points with its own PAW datasets, at 600 eV. Each value under energies includes the change that r²SCAN+rVV10 gave on a Γ-centred 3×3 k-mesh. The periodic cell is neutral, with one guest, and the sheet free-standing, with no substrate, metal film or field. Energies are static, with no zero-point or thermal terms, and with collinear spin and no spin–orbit coupling.", "search": "The learned potential PET-MAD-S 1.6 proposed the structures: it dropped the atom on up to ten spots of each face (or of one, where they're alike) and put it at 16 random places in the sheet, all within 3.4 Å of the defect's middle, and relaxed 15 ways through, of which 3 had their minima relaxed in DFT. The minima and tops given here were then relaxed in r²SCAN+rVV10, with every atom free and the cell fixed, the tops by a climbing elastic band. The atom was also dropped into the widest channel in r²SCAN+rVV10 itself. The path is the lowest over all those hops, which may be joined through copies by symmetry. Hops that looked far lower than the highest weren't climbed. No path was tried on which the atom stays behind in place of one of the sheet's, so a lower route may exist. The landings and the path were chosen on the coarser k-mesh. In choosing the deepest minimum, one more within 0.15 eV of the lowest was also compared on the finer one.", "lab_check": "The barriers are unchecked, as we found no measured one for a metal's passage through a known opening. Against related measurements, mostly on supported sheets or bulk crystals, r²SCAN+rVV10 missed two of our marks. Taking a top under the free atom's energy plus 0.3 eV as passable, it gave 4 of 5 reported outcomes (3 of them inferred with DFT's help), but not the only one that was blocked, Au at bilayer silica. For K on graphene it gave a binding 46% (0.46 eV) stronger, and a height just over 7% lower, than those on graphite, against marks of 25% and 7%. It met our marks on 6 bond lengths in graphene's holes (1.2% off on average; 4 are EXAFS fits of N-doped carbon powders) and on adatoms' sites and magnetism (5 of 6 right, but not Co's site).", "known_errors": "The search can miss a lower path or minimum. A second one, with other random starts and twice the effort, moved 5 of 58 random cases' barriers by over 0.1 eV: one down by 0.4 eV (53%), and four up by 8 to 14%. Another learned potential led DFT to a barrier over 0.1 eV lower in 2 of 27 (by 4 to 5%), and to such a deeper minimum in 1 of 28 (by 7% of its binding). Cells about twice as large moved 10 barriers by 0.05 eV on average (1.5% of their mean, but 45% of the smallest), and their binding energies by up to 7%, though the cases that depend most on the k-mesh weren't among them. In 4 cases VASP, on the same structures, differed by up to 0.02 eV in the barrier (at most 8%) and up to 0.13 eV in the binding energy (29% of that one).", "definitions": "A minimum counts if the guest has pulled none of the sheet's atoms from its place and lies within 4.2 Å of the defect's axis, or else only where no other was found. A landing is the lowest such one that an atom dropped from that side relaxed into, which can lie within the sheet, or at which the proposed paths stopped at over 1.9 Å from the middle on that side, if the way from there has the same top. A barrier is the path's top over that landing, so it leaves out the energy to get away again afterwards. The binding energy is the free atom's and the empty sheet's, less that of the deepest minimum that counts, which needn't lie on the path. A height is over the sheet's middle plane, as that lies about the atom. The solid metal is bcc W.", "empty_sheet": {"cell": "Hf16S30", "unstrained_lattice_constant_A": 3.633, "faces_are_alike": true, "widest_straight_channel_radius_to_the_nuclei_A": 2.2, "cell_moment_muB": {"r²SCAN+rVV10": 2.0, "HSE06+rVV10": 2.0, "rev-vdW-DF2": 2.0, "RPBE": 2.0, "r²SCAN+rVV10 in VASP": 2.0}, "about_the_moments": "On the finer k-mesh r²SCAN+rVV10 gives the cell 1.78 μB, so these moments, and the splitting of any levels, come partly from the coarser one.", "highest_filled_and_lowest_empty_level_from_the_upper_vacuum_eV": {"r²SCAN+rVV10": [-5.05, -4.95], "HSE06+rVV10": [-5.07, -4.81]}, "about": "This is the lowest form that was found from starts near the plain cut. One whose atoms have hopped to other sites could be lower.", "largest_move_as_the_opening_relaxed_A": 0.38}, "free_atom_moment_muB": {"r²SCAN+rVV10": 6.0, "HSE06+rVV10": 6.0, "rev-vdW-DF2": 6.0, "RPBE": 6.0, "r²SCAN+rVV10 in VASP": 6.0}, "energies": {"barrier_from_above_eV": {"r²SCAN+rVV10": 1.42, "HSE06+rVV10": 1.49, "rev-vdW-DF2": 1.39, "RPBE": 1.54, "r²SCAN+rVV10 in VASP": 1.41}, "binding_energy_eV": {"r²SCAN+rVV10": 5.22, "HSE06+rVV10": 5.3, "rev-vdW-DF2": 5.71, "RPBE": 4.66, "r²SCAN+rVV10 in VASP": 5.25}, "top_over_the_free_atom_eV": {"r²SCAN+rVV10": -3.8, "HSE06+rVV10": -3.81, "rev-vdW-DF2": -4.32, "RPBE": -3.12, "r²SCAN+rVV10 in VASP": -3.83}, "deepest_minimum_over_the_solid_metal_eV": {"r²SCAN+rVV10": 3.14}, "top_over_the_solid_metal_eV": {"r²SCAN+rVV10": 4.56}, "deepest_minimum_over_an_adatom_on_the_perfect_sheet_eV": {"r²SCAN+rVV10": -0.89, "HSE06+rVV10": -0.99, "rev-vdW-DF2": -0.54, "RPBE": -0.6}, "top_over_an_adatom_on_the_perfect_sheet_eV": {"r²SCAN+rVV10": 0.52, "HSE06+rVV10": 0.5, "rev-vdW-DF2": 0.85, "RPBE": 0.95}}, "agreement": {"barrier_from_above": "The 4 functionals span 0.15 eV (11% of r²SCAN+rVV10's value), and agree on the sign.", "binding_energy": "The 4 functionals span 1.05 eV (20% of r²SCAN+rVV10's value), and agree on the sign.", "top_over_the_free_atom": "The 4 functionals span 1.20 eV (32% of r²SCAN+rVV10's value), and agree on the sign."}, "rates": {"about": "log₁₀ of the passages a second of an atom at the upper landing, by Arrhenius's law with an assumed, and not calculated, attempt frequency of 10¹³ per second. It leaves out getting away on the far side, and the atom's leaving by easier ways.", "at_100_C": {"r²SCAN+rVV10": -6.2, "HSE06+rVV10": -7.1, "rev-vdW-DF2": -5.8, "RPBE": -7.8, "spread_in_decades": 2.0}, "at_400_C": {"r²SCAN+rVV10": 2.4, "HSE06+rVV10": 1.8, "rev-vdW-DF2": 2.6, "RPBE": 1.5, "spread_in_decades": 1.1}}, "landing_from_above": {"height_A": 1.61, "nearest_neighbours_A": {"S": [2.35, 2.35], "Hf": [2.75, 2.75, 2.77]}, "guest_hirshfeld_moment_muB": 0.0, "guest_bader_charge_e": -0.29, "largest_move_of_a_sheet_atom_A": 0.3, "cell_moment_muB": {"r²SCAN+rVV10": 0.0, "HSE06+rVV10": 0.0, "rev-vdW-DF2": 0.0, "RPBE": 0.0, "r²SCAN+rVV10 in VASP": 0.0}, "about_the_moments": "On the finer k-mesh r²SCAN+rVV10 gives the cell 1.64 μB, so these moments, and the splitting of any levels, come partly from the coarser one.", "highest_filled_and_lowest_empty_level_from_the_upper_vacuum_eV": {"r²SCAN+rVV10": [-5.0, -4.8], "HSE06+rVV10": [-5.01, -4.65]}}, "top_of_the_path": {"height_A": 1.06, "nearest_neighbours_A": {"S": [2.48], "Hf": [2.49, 2.65, 3.03]}, "guest_hirshfeld_moment_muB": 0.68, "guest_bader_charge_e": -0.37, "largest_move_of_a_sheet_atom_A": 0.59, "cell_moment_muB": {"r²SCAN+rVV10": 0.0, "HSE06+rVV10": 0.0, "rev-vdW-DF2": 0.0, "RPBE": 0.0, "r²SCAN+rVV10 in VASP": 0.0}, "about_the_moments": "On the finer k-mesh r²SCAN+rVV10 gives the cell 0.22 μB, so these moments, and the splitting of any levels, come partly from the coarser one.", "highest_filled_and_lowest_empty_level_from_the_upper_vacuum_eV": {"r²SCAN+rVV10": [-5.09, -4.94], "HSE06+rVV10": [-5.13, -4.8]}, "energy_of_bending_the_sheet_alone_eV": 1.42}, "path": {"about": "From above to below, in r²SCAN+rVV10, without the finer mesh. Energies count from the landing from above, and the images' include the smearing's entropy.", "steps": [{"minimum_eV": 0.0, "height_A": 1.61, "nearest_neighbours_A": {"S": [2.35, 2.35], "Hf": [2.75, 2.75, 2.77]}}, {"hop": "a copy of another by symmetry", "top_eV": 1.51, "images_height_A": [1.61, 1.53, 1.43, 1.06, 0.72, 0.6, 0.69, 0.86], "images_eV": [0.0, 0.07, 0.54, 1.51, 1.16, 1.2, 1.06, 0.77], "images_cell_moment_muB": [0.0, 0.0, 0.0, 0.0, 0.0, 0.0, 0.0, 0.0]}, {"minimum_eV": 0.77, "height_A": 0.86, "nearest_neighbours_A": {"S": [2.36, 2.49, 2.8], "Hf": [2.53, 2.81, 2.82]}}, {"hop": "climbed", "top_eV": 1.39, "images_height_A": [0.86, 0.63, 0.63, -0.02, -0.68, -0.66, -0.86], "images_eV": [0.77, 1.16, 1.16, 1.39, 1.14, 1.1, 0.77], "images_cell_moment_muB": [0.0, 0.0, 0.0, 0.0, 0.0, 0.0, 0.0]}, {"minimum_eV": 0.77, "height_A": -0.86, "nearest_neighbours_A": {"S": [2.36, 2.49, 2.8], "Hf": [2.53, 2.81, 2.82]}}, {"hop": "climbed", "top_eV": 1.51, "images_height_A": [-0.86, -0.69, -0.6, -0.72, -1.06, -1.43, -1.53, -1.61], "images_eV": [0.77, 1.06, 1.2, 1.16, 1.51, 0.54, 0.07, 0.0], "images_cell_moment_muB": [0.0, 0.0, 0.0, 0.0, 0.0, 0.0, 0.0, 0.0]}, {"minimum_eV": 0.0, "height_A": -1.61, "nearest_neighbours_A": {"S": [2.35, 2.35], "Hf": [2.75, 2.75, 2.77]}}], "crosses_this_far_from_the_axis_A": 0.1, "higher_paths_tops_eV": [1.58, 1.77]}, "structures": {"about": "Cartesian positions in Å, from r²SCAN+rVV10, of the guest and of 24 of the sheet's atoms about its way.", "cell": [[14.533, 0.0, 0.0], [-7.267, 12.586, 0.0], [0.0, 0.0, 17.0]], "empty": ["Hf -1.06 1.83 0.00", "Hf -2.77 4.80 0.00", "S -0.89 3.70 1.48", "S -2.76 2.62 -1.48", "Hf 2.77 -4.80 0.00", "Hf 1.06 -1.83 0.00", "S 2.75 -2.62 1.48", "S 0.89 -3.70 -1.48", "Hf 2.98 1.72 -0.24", "S 4.49 0.56 1.36", "S 2.60 -0.50 -1.38", "Hf 0.92 4.74 -0.04", "S 2.73 3.61 1.36", "S 0.87 2.50 -1.38", "Hf 4.57 -1.57 -0.05", "S 4.68 2.70 -1.57", "S -4.68 -2.70 1.57", "Hf -4.57 1.57 0.05", "S -2.60 0.50 1.38", "S -4.49 -0.56 -1.36", "Hf -0.92 -4.74 0.05", "Hf -2.97 -1.72 0.24", "S -0.87 -2.50 1.38", "S -2.73 -3.61 -1.36"], "landing_from_above": ["W -0.67 -0.39 1.63", "Hf -0.98 1.71 -0.11", "Hf -2.77 4.74 -0.07", "S -0.90 3.63 1.38", "S -2.79 2.61 -1.56", "Hf 2.72 -4.77 -0.07", "Hf 0.99 -1.71 -0.11", "S 2.69 -2.60 1.38", "S 0.86 -3.73 -1.56", "Hf 2.81 1.62 -0.11", "S 4.46 0.51 1.41", "S 2.70 -0.52 -1.47", "Hf 0.92 4.74 -0.04", "S 2.67 3.61 1.41", "S 0.90 2.59 -1.47", "Hf 4.57 -1.57 -0.04", "S 4.55 2.63 -1.44", "S -4.58 -2.64 1.63", "Hf -4.53 1.58 -0.02", "S -2.76 0.69 1.56", "S -4.44 -0.57 -1.32", "Hf -0.89 -4.71 -0.02", "Hf -2.78 -1.60 0.31", "S -0.79 -2.73 1.56", "S -2.71 -3.56 -1.32"], "top_of_the_path": ["W 0.14 0.21 1.00", "Hf -0.82 1.92 -0.53", "Hf -2.71 4.73 -0.21", "S -0.87 3.71 1.20", "S -2.91 2.69 -1.71", "Hf 2.77 -4.89 -0.01", "Hf 1.00 -2.12 0.06", "S 2.77 -2.81 1.58", "S 0.84 -3.92 -1.51", "Hf 2.58 1.73 0.07", "S 4.42 0.58 1.52", "S 2.41 -0.49 -1.07", "Hf 0.91 4.86 -0.19", "S 2.58 3.78 1.46", "S 1.12 2.87 -1.74", "Hf 4.49 -1.55 0.18", "S 4.52 2.63 -1.34", "S -4.58 -2.63 1.58", "Hf -4.44 1.57 -0.01", "S -2.31 0.58 1.24", "S -4.42 -0.58 -1.34", "Hf -0.95 -4.87 0.08", "Hf -2.80 -1.70 0.25", "S -0.90 -2.70 1.56", "S -2.65 -3.59 -1.35"]}, "run_times": ["relaxation with r²SCAN+rVV10 in our DFT code (3 atoms): 8 s on 8 vCPUs (AMD EPYC).", "starting structures, relaxed by the learned potential PET-MAD-S 1.6 (46 atoms): 45 s on 4 vCPUs (AMD EPYC).", "r²SCAN+rVV10 relaxations in our DFT code, with searches for lower electronic states, 22 runs (46 to 47 atoms): 155 to 911 s each on 16 vCPUs (AMD EPYC, Intel Xeon).", "a search for resting places and paths, by the learned potential PET-MAD-S 1.6 (47 atoms): 472 s on 8 vCPUs (AMD EPYC).", "r²SCAN+rVV10 climbing elastic band in our DFT code, with a search for lower electronic states at its top, 4 runs (47 atoms): 713 to 1,427 s each on 16 vCPUs (AMD EPYC).", "single points in our DFT code, with searches for lower electronic states, by r²SCAN+rVV10, rev-vdW-DF2, RPBE, 5 runs (1 to 47 atoms): 25 to 594 s each on 16 vCPUs (AMD EPYC).", "HSE06+rVV10 single point in our DFT code, started from r²SCAN+rVV10's, with searches for lower electronic states, 4 runs (1 to 47 atoms): 11 to 52 s each on one H200.", "single points in our DFT code, with searches for lower electronic states, by r²SCAN+rVV10 (46 atoms): 129 s on 16 vCPUs (AMD EPYC).", "r²SCAN+rVV10 relaxation of the solid metal in our DFT code (1 atoms): 11 s on 8 vCPUs (AMD EPYC)."]}